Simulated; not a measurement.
{"formula": "VCr3Ni12", "space_group": "P4/mmm", "property": "orbital make-up of the electronic states", "method": {"name": "r²SCAN, with Löwdin's projections of the states", "program": "our DFT code", "known_error": "In our tests on 61 crystals, our DFT code and VASP agreed within 0.05 eV on a centre and 1 point on a share nine times in ten, but another choice of orbitals often changes a share by 10 to 60% of itself, and typically moves a centre by 0.1 eV, or by 0.3 for an early metal's d and 0.7 for a metal's p."}, "notes": ["Our DFT code projects the states on free atoms' orbitals, made orthogonal by Löwdin's method, and our own script averages over energy, so counts and shares are approximate.", "A shell's centre is the mean energy of the middle 80% of its filled states, over all its element's atoms, and its marks are the means around their 10% and 90% points. Its count includes its share of the bonds, so a formally empty shell has one too.", "Energies are from the Fermi level, and states are counted down to −12 eV, or −17 for V 3d and Cr 3d. A shell may have gaps between its marks, so its centre is a mean and needn't be a level. Weight in a distant band can pull a mark far out, and the centre too.", "Densities of states are of both spins, and are converged to about 5%, except beside narrow peaks and in dips. Those at the Fermi level are averaged over about 0.1 eV, so beside a steep edge they take in its tail.", "The rest of the states lies in shells that aren't named, such as most elements' outer s, or in no orbital, as between the atoms. Most metals' empty p shells aren't projected on, so their neighbours' counts and shares take in part of that weight.", "The remaining notes are on the crystal's structure and ground state.", "r²SCAN puts the magnetic metals Cr, Fe and Co too low in energy beside many of their compounds, so one that has been made can seem unstable, most of all where that element is among its competing phases.", "r²SCAN can give a metal moments that are too large, or that the real one lacks, and can choose the wrong order."], "values": {"filled_shells": {"V 3d": {"electrons_per_atom": 3.9, "centre_eV": -2.9, "lower_mark_eV": -4.9, "upper_mark_eV": -0.8}, "Cr 3d": {"electrons_per_atom": 5.1, "centre_eV": -2.37, "lower_mark_eV": -4.6, "upper_mark_eV": -0.4}, "Ni 3d": {"electrons_per_atom": 8.8, "centre_eV": -2.2, "lower_mark_eV": -4.0, "upper_mark_eV": -0.6}}, "states_at_the_fermi_level_per_eV_per_atom": 0.86, "mean_states_per_eV_per_atom_in_ranges_from_the_fermi_level": {"−1.5 to 0 eV": 1.66, "−0.3 to 0 eV": 1.17, "0 to 0.3 eV": 0.73, "0 to 1.5 eV": 0.86}, "shares_at_the_fermi_level_percent": {"Ni 3d": 61, "Cr 3d": 27, "V 3d": 5, "the rest": 6}, "states_at_the_fermi_level_per_eV_per_atom_of_its_element": {"V 3d": 0.72, "Cr 3d": 1.26, "Ni 3d": 0.7}}, "structure": {"cell": {"a": 3.53, "c": 14.098}, "sites": [["V", "1a", 0, 0, 0], ["Cr", "1b", 0, 0, 0.5], ["Cr", "2g", 0, 0, 0.2515], ["Ni", "1c", 0.5, 0.5, 0], ["Ni", "1d", 0.5, 0.5, 0.5], ["Ni", "2h", 0.5, 0.5, 0.2479], ["Ni", "4i", 0, 0.5, 0.1214], ["Ni", "4i", 0, 0.5, 0.3747]], "relaxed_in": "r²SCAN", "starting_structure": "a calculated one from the Alexandria database"}, "ground_state": {"method": "r²SCAN", "program": "our DFT code", "energy_above_hull_meV_per_atom": 20, "magnetic_order": "ferromagnetic"}, "notes_on_the_results": {"notes": ["Within 1.5 eV of the Fermi level the density of states, per eV and atom and averaged over about 0.1 eV, is highest (2.53) at the lower end of that range. Within 1.5 eV of the Fermi level it is lowest (0.70) at +0.25 eV."]}, "run_times": {"this_property": ["Our DFT code, r²SCAN single point with density of states (16 atoms, 300 k-points, 1,805-point k-mesh for the density of states, spin-polarised): 50 s on 16 vCPUs (AMD EPYC)."]}}